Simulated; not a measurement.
{"formula": "CdAlBr4", "space_group": "P-1", "property": "refractive index and optical absorption", "method": {"name": "r²SCAN+rVV10 by independent particles, moved to HSE06's gap, without excitons, local fields, phonons or spin–orbit coupling", "program": "dft", "known_error": "In our tests on 54 crystals with direct gaps over 1.2 eV, it missed the refractive index measured below the gap by 3% on average, while Abbe numbers were about a quarter too high, and absorption near the edge was often only half the measured."}, "notes": ["Local fields would lower the index and the absorption most for light polarised perpendicular to its layers. In our tests on four layered semiconductors, that index less the one within the layers was 0.2 to 0.6 too high, so a large birefringence may be half the real one, and a small one many times too small or of the wrong sign.", "The onsets share the error of HSE06's gap. In our tests on 31 oxides and halides of Zn, Cd, Ga, In, Ge, Sn or Sb, HSE06's gap was nearly always narrower than the measured one, by 0.55 eV on average.", "Coordinates of k are in the reciprocal axes of the conventional cell.", "The remaining notes are on the crystal's structure and ground state.", "The gap of a halide in r²SCAN+rVV10 is typically 25 to 35% too narrow, by our tests."], "caution": "Some of these results are doubtful; see the notes after them.", "values": {"refractive_index_at_long_wavelengths": 1.94, "electronic_permittivity": 3.75, "refractive_index_at_589_nm": 2.01, "refractive_index_at_589_nm_by_polarisation": {"at 15° from a": 1.95, "at 15° from b": 1.95, "perpendicular to the ab plane": 2.11}, "birefringence_at_long_wavelengths": 0.109, "birefringence_at_589_nm": 0.16, "abbe_number": 17, "onset_of_direct_absorption_at_1_per_μm_eV": 3.74, "onset_above_band_gap_eV": 0.24, "onset_of_direct_absorption_at_10_per_μm_eV": 3.82, "direct_absorption_at_589_nm_per_μm": 0, "efficiency_of_an_ideal_solar_cell_0.5_μm_thick_by_direct_absorption_percent": 0.4}, "structure": {"cell": {"a": 6.728, "b": 6.724, "c": 9.755, "alpha": 76.49, "beta": 83.1, "gamma": 59.82}, "sites": [["Cd", "2i", 0.0052, 0.451, 0.1383], ["Al", "2i", 0.3336, 0.7527, 0.2368], ["Br", "2i", 0.0183, 0.7077, 0.3263], ["Br", "2i", 0.3187, 0.05, 0.329], ["Br", "2i", 0.3333, 0.8358, 0.9977], ["Br", "2i", 0.3365, 0.5948, 0.6758]], "relaxed_in": "r²SCAN+rVV10", "starting_structure": "a guess, made by putting other elements into another crystal's structure, and relaxing or resizing it with learned potentials"}, "ground_state": {"method": "r²SCAN+rVV10", "program": "dft", "energy_above_hull_meV_per_atom": 0, "magnetic_order": "none"}, "notes_on_the_results": {"notes": ["Every transition is moved up by 0.47 eV, which makes the least direct gap 3.74 eV, as in HSE06. The band gap in HSE06 is 3.50 eV, and without phonons nothing is absorbed between the two.", "The transition across r²SCAN+rVV10's least direct gap, at the zone-boundary point k = (0, 0, 0.5), is allowed: its Kane energy 2|p|²/m is 2.73 eV, as a mean over polarisations.", "Some polarisation reaches 1 per μm at 3.74 eV, but from 4.51 to 4.73 eV none does, and only at 4.86 eV do they all. The first polarisation lies nearly perpendicular to the ab plane and the last at 61° from b, 74° apart. In between, the strongest absorption falls back to 0.00 per μm, at 4.58 eV.", "Up to 11 eV, the mean ε₂, smoothed by 0.1 eV, has peaks of 3.9 at 4.0 eV, 3.5 at 5.2 eV, 5.3 at 8.8 eV and 4.1 at 10.6 eV.", "A weaker band lies below the main absorption, and the onset at 1 per μm may be either's."]}, "run_times": {"this_property": ["HSE06 single point with band energies (12 atoms, 18 k-points, bands at 7 k-points): 24 s on 16 vCPUs (Intel Xeon).", "r²SCAN+rVV10 single point with independent-particle optics (12 atoms, 75 k-points, 116 bands, k·p interpolation between the k-points): 29 s on 16 vCPUs (Intel Xeon).", "r²SCAN+rVV10 single point with independent-particle optics (12 atoms, 75 k-points, 1 k-point for the optics, 28 empty bands): 13 s on 16 vCPUs (Intel Xeon).", "Together these used 18 vCPU-minutes."]}}